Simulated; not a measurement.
{"formula": "CuGaI4", "space_group": "I-4", "property": "relaxed structure and formation energy", "method": {"name": "r²SCAN+rVV10", "program": "our DFT code", "known_error": "On compounds with a large volume per atom in our tests, it missed measured formation enthalpies by 0.06 eV per atom and volumes by 1.7% on average. Its competing phases and elements may have used any of our builds. Put on one zero, their energies agreed within 0.13 meV per atom in nine of ten, but about one magnetic run in fifty ended in another state."}, "notes": ["A learned potential took the relaxation's first steps, and DFT finished it. No distortion of lower symmetry was looked for, except any that an order of spins or orbitals brings, so the crystal may be unstable against one.", "The values with spin–orbit coupling rest on a further run, with no atom moved. All the others leave it out. In our tests on six compounds, our DFT code and VASP differed by 0.01 eV per atom on average in the coupling's effect on the formation energy.", "The hull is built from a list of measured and predicted phases of these elements, in the same method. Most of those were relaxed by a learned potential and then loosely by DFT, which in a few left the potential's cell as it was.", "In our tests the cohesive energies of 22 transition metals missed by 0.4 eV per atom on average, and a compound carries its elements' errors in proportion.", "The formation energy is relative to fcc Cu, α-Ga and solid I₂.", "r²SCAN binds monovalent Cu in halides too weakly against divalent Cu and the metal, by 0.3 to 0.5 eV for each Cu atom in our tests against measurement. So it makes the real CuCl, CuBr and CuI unstable, and halides with less Cu too stable.", "r²SCAN+rVV10 puts Cu's and Ag's filled d levels too high, so such a compound's gap is typically 1 to 2 eV too narrow, and can close.", "With spin–orbit coupling a gap in r²SCAN+rVV10 is usually too narrow, so it needn't be nearer the real one than the gap without."], "values": {"formation_energy_eV_per_atom": -0.454, "energy_above_hull_meV_per_atom": 0, "cohesive_energy_eV_per_atom": 2.62, "band_gap_eV": 1.9, "gap_is_direct": false, "least_direct_gap_eV": 2.05, "density_g_per_cm3": 5.04, "volume_Å3_per_atom": 35.22, "magnetic_order": "none", "formation_energy_with_spin_orbit_eV_per_atom": -0.44, "band_gap_with_spin_orbit_eV": 1.73, "least_direct_gap_with_spin_orbit_eV": 1.86, "dimensions_of_bonding": 3, "is_polar": false, "nearest_neighbours_Å": {"Ga–I": 2.58, "Cu–I": 2.59}, "neighbours": {"Cu": "4 I at 2.59 Å [CuI₄ tetrahedron, angles 107 to 114°]", "Ga": "4 I at 2.58 Å [GaI₄ tetrahedron]", "I": "1 Ga at 2.58 Å and 1 Cu at 2.59 Å (Ga–I–Cu 108°)"}, "lowest_mixture_of_other_formulas": [{"formula": "GaI3", "space_group": "P2_1/c", "share_of_atoms": 0.667, "formation_energy_eV_per_atom": -0.543, "structure_is_from": "the Materials Project"}, {"formula": "Cu4I5", "space_group": "I-4", "share_of_atoms": 0.3, "formation_energy_eV_per_atom": -0.215, "structure_is_from": "OQMD"}, {"formula": "Cu", "share_of_atoms": 0.033}], "energy_above_that_mixture_meV_per_atom": -27}, "measured": ["Measured at an unlisted temperature: a = 6.123 Å and c = 11.497 Å (Zeitschrift für Kristallographie 210, 62, 1995; COD 8104009). The relaxed volume is 1.9% smaller. In the measured cell, the relaxed fractional coordinates put every atom within 0.04 Å of its measured place.", "Measured: volume 35.91 Å³/atom (diffraction)."], "structure": {"cell": {"a": 6.07, "c": 11.472}, "sites": [["Cu", "2a", 0, 0, 0], ["Ga", "2c", 0, 0.5, 0.25], ["I", "8g", 0.2439, 0.2492, 0.3772]], "relaxed_in": "r²SCAN+rVV10", "before_relaxation": {"source": "a measured one from the Crystallography Open Database", "space_group": "I-4", "cell": {"a": 6.123, "c": 11.497}, "sites": [["Cu", "2a", 0, 0, 0], ["Ga", "2c", 0, 0.5, 0.25], ["I", "8g", 0.2391, 0.2512, 0.3761]]}}, "notes_on_the_results": {"notes": ["Through its 4 I, Cu shares corners with 4 Ga. Through its 4 I, Ga shares corners with 4 Cu.", "Another structure of this formula, one built by analogy with a form of CuGaBr₄, in space group P-42c, lies 2 meV per atom above the crystal, which counts as a tie, and has nearly the same volume.", "No moments survive from a start with parallel spins.", "The band gap is indirect, from Γ to the zone-boundary point k = (0, 0, 1). The least direct gap lies at Γ. Here k is in the reciprocal axes of the conventional cell."]}, "run_times": {"relaxation_and_ground_state": ["Our DFT code, r²SCAN+rVV10 single point, 2 runs (6 atoms): 7 s (32 k-points) and 14 s (4×4×4 k-mesh, spin-polarised) on 4 vCPUs (AMD EPYC).", "Our DFT code, r²SCAN+rVV10 relaxation (6 atoms, 4×4×4 k-mesh, 6 steps): 19 s on 4 vCPUs (AMD EPYC).", "Our DFT code, r²SCAN+rVV10 relaxation (6 atoms, 200 k-points, 2 steps): 8 s on 16 vCPUs (AMD EPYC).", "Our DFT code, r²SCAN+rVV10 single point with band energies, 2 runs (6 atoms, 4×4×4 k-mesh): 18 s (bands at 12 k-points) and 35 s (bands at 62 k-points) on 4 vCPUs (AMD EPYC).", "Our DFT code, r²SCAN+rVV10+SOC single point with band energies (6 atoms, 32 k-points, bands at 8 k-points): 19 s on 4 vCPUs (AMD EPYC).", "Our DFT code, r²SCAN+rVV10+SOC single point with band energies (6 atoms, 32 k-points, with a search for the band edges over many further k-points): 15 s on 16 vCPUs (AMD EPYC).", "Together these used 14 vCPU-minutes."]}}